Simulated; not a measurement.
{"material": "amorphous SiO₂/largely crystalline HfO₂ with an oxide layer of 50% Dy and 50% Gd", "family": "dipole layers between amorphous silica and largely crystalline hafnia", "design": {"dopant": "Dy", "codopant": "Gd", "share": 50}, "added_cations_1e14_per_cm2": {"Dy": 3.63, "Gd": 3.63}, "method": "Learned potentials made this structure. NEP89 quenched the two films, and PET-MAD relaxed them, and then, with every mass set to 25 u, melted the middle of the stack at 5000 K, held it at 3200 K for 4.5 ps, cooled it to 1400 K in 9 ps and then to 100 K, and relaxed it. r²SCAN in VASP at 420 eV (PAW, Γ point, dipole correction) then relaxed it for up to 12 steps, towards 0.12 eV/Å. Atoms tagged 0 stayed where the potentials put them, and those tagged 2 moved as one body. A threshold shift is the vacuum step of a blank, which is the same stack with a layer of HfO₂, less this stack's. The learned potential is poor for open 4f shells, so it melted Y in place of Dy, and only the DFT relaxation tells the two apart. There Dy is trivalent, with its 4f electrons held in the core, so their levels are left out of the gap. The learned potential is poor for open 4f shells, so it melted Y in place of Gd, and only the DFT relaxation tells the two apart. There Gd is trivalent, with its 4f electrons held in the core, so their levels are left out of the gap. Our DFT code has no PAW file of Eu, Gd or Yb with 4f in the core, so VASP calculated these cells. The undoped ones are our DFT code's.", "check_against_measurements": "This method missed its check: for six elements, differences between mean shifts were 0.32 V off, where 0.25 was allowed and predicting no change gives 0.44. That supports a large change's direction, and not its size. The other quantities are unchecked. Measured with Dy alone, in other stacks: about −0.25 V from a 1 nm cap, of which an unknown share reached the interface (Van Elshocht et al., Journal of Vacuum Science and Technology B 27, 209, 2009). Measured with Gd alone, in other stacks: about −0.35 V from a cap of unknown dose, though +0.11 V without the gate's silicon overlayer (Caraveo-Frescas et al., Applied Physics Letters, 2012).", "limits": "There is no silicon channel, gate metal or fixed charge, and the layer was put at the interface by hand. The potentials have no explicit long-range electrostatics. PET-MAD's energies favour large dipoles more than r²SCAN's do, so it probably exaggerates differences between layers. The slab's free faces can set its gap. The melt's height is fixed by an assumed volume for each oxide, which the added thickness mostly repeats.", "note": "This is one small glass. Its step scatters from glass to glass by 0.6 to 1.2 V, depending on the layer, so only the mean of many is a prediction. A state's shares are of its weight inside VASP's PAW spheres, and another division would give other shares.", "caution": "Some of these results are doubtful; see the notes after them.", "zero_of_the_shifts": "The blank only adds HfO₂ to HfO₂, which should shift nothing, yet its vacuum step lies 0.26 ± 0.05 V from that of the stack with no layer, for an unknown cause. So the zero of these shifts is unsure by about that much, and those from the blank were mostly more negative than the measured ones.", "threshold_shift_of_all_cells_V": {"mean": -0.397, "standard_error": 0.07, "cells": 128, "mean_from_the_stack_with_no_layer": -0.133}, "r2SCAN": {"vacuum_step_hafnia_less_silica_eV": -1.661, "slab_gap_eV": 4.251, "highest_filled_state_shares": {"O": 0.93, "Si": 0.0, "Hf": 0.01, "Gd": 0.05, "Dy": 0.01}, "lowest_empty_state_shares": {"O": 0.15, "Si": 0.0, "Hf": 0.85, "Gd": 0.0, "Dy": 0.0}, "threshold_shift_V": 0.036, "largest_force_left_eV_per_angstrom": 0.27, "dopants": {"Dy": {"effective_coordination_number": 5.37, "oxygen_bond_angstrom": 2.292, "share_of_its_oxygens_on_Si": 0.68, "share_of_its_oxygens_on_Hf": 0.32}, "Gd": {"effective_coordination_number": 4.79, "oxygen_bond_angstrom": 2.264, "share_of_its_oxygens_on_Si": 0.78, "share_of_its_oxygens_on_Hf": 0.22}}, "Si_O_Si_bridges": 38, "oxygens_on_one_Si": 20, "O_O_bonds": 0}, "structure_from_the_learned_potentials": {"cell_angstrom": [10.5, 10.5, 29.0], "elements": "O Si O O O O O O O O O O O Si Si Si O O Si Si O O O O Si Si O Si Si O Si O Si O O O O Si O Si Si O O O Si O O O O O Si O O O O O O O Si O Si O Si O O Si Si Si Si O O O O Hf O O O Hf O O O Hf O O Hf O O Hf Hf O O Hf O O O O Hf O O O O Hf Hf O Hf O Hf Hf O Hf O O O Hf O O Hf O O Hf O O O Hf Hf O Hf O O O O Hf Hf O O Hf O O O O O Hf O O O Gd Gd O O Gd Dy O Dy O O Dy O O O O Dy O Gd O", "tags": "10011000111011110011001000001110011011000111110101101001111000011100110012112122211122112221111112212122222121121222112122112111221221122111222111111111111111111111", "positions_angstrom": [[7.453, 9.61, 11.715], [8.002, 7.991, 5.934], [7.133, 3.147, 7.305], [7.911, 6.563, 9.431], [0.602, 3.791, 16.07], [8.863, 3.274, 5.397], [6.727, 7.056, 5.547], [1.797, 2.548, 8.384], [8.971, 7.674, 12.258], [6.723, 3.721, 11.881], [3.179, 8.536, 10.268], [3.029, 1.208, 6.47], [9.987, 10.208, 11.871], [5.939, 10.151, 11.73], [10.278, 10.054, 15.747], [2.58, 7.544, 11.419], [7.755, 9.486, 5.272], [6.931, 1.698, 5.048], [4.516, 2.963, 14.924], [4.886, 7.717, 13.257], [6.109, 5.636, 7.68], [7.339, 0.576, 7.408], [0.599, 4.332, 9.55], [2.779, 5.827, 8.285], [5.842, 5.8, 6.093], [6.678, 1.872, 8.175], [9.803, 2.257, 7.853], [6.895, 0.259, 5.849], [4.474, 8.97, 9.393], [1.71, 6.426, 10.647], [1.427, 5.209, 16.433], [10.271, 7.116, 8.065], [10.006, 3.238, 6.534], [0.508, 1.959, 12.863], [5.614, 1.793, 15.024], [5.298, 10.439, 5.852], [5.893, 5.617, 10.492], [7.09, 2.251, 11.365], [10.113, 4.796, 6.98], [2.876, 5.554, 6.686], [8.895, 7.682, 8.723], [7.051, 2.077, 9.731], [8.561, 1.919, 11.91], [5.306, 10.034, 10.267], [8.961, 9.045, 11.428], [9.489, 0.908, 15.322], [8.03, 8.326, 7.518], [3.154, 4.278, 10.492], [1.516, 6.285, 6.101], [3.946, 6.844, 12.161], [10.07, 1.334, 11.766], [4.183, 9.732, 8.017], [5.999, 1.235, 12.041], [0.881, 2.665, 5.885], [4.234, 6.1, 5.962], [9.23, 8.77, 9.848], [5.062, 4.399, 14.269], [4.253, 7.641, 14.733], [2.075, 5.145, 9.686], [3.01, 3.944, 6.492], [10.464, 6.344, 6.641], [6.355, 4.455, 5.277], [4.367, 0.51, 7.055], [0.316, 6.379, 16.21], [0.071, 1.75, 10.278], [6.258, 6.35, 9.13], [2.219, 2.569, 6.804], [7.271, 3.165, 5.692], [0.368, 2.749, 9.083], [5.447, 7.737, 9.04], [9.401, 7.14, 5.635], [5.075, 1.674, 7.958], [7.238, 7.223, 20.157], [9.141, 10.066, 23.524], [3.996, 1.936, 20.178], [9.107, 7.535, 18.408], [5.641, 8.602, 22.131], [9.072, 6.018, 19.809], [2.141, 0.825, 21.944], [2.142, 3.351, 22.132], [7.392, 0.859, 23.9], [7.166, 8.295, 17.85], [2.701, 5.827, 15.665], [7.397, 9.364, 16.201], [7.39, 7.484, 22.421], [3.889, 6.11, 23.892], [5.303, 7.108, 18.103], [4.067, 3.162, 18.451], [2.142, 10.068, 23.526], [3.892, 8.918, 23.952], [9.139, 0.82, 21.941], [5.75, 0.503, 19.756], [7.402, 1.914, 20.288], [6.319, 6.962, 13.168], [2.16, 2.182, 18.359], [9.193, 4.629, 18.256], [7.444, 3.318, 18.583], [3.891, 0.86, 23.896], [2.141, 8.6, 22.133], [3.94, 9.961, 20.223], [5.642, 6.076, 21.939], [2.095, 5.878, 19.82], [3.891, 2.235, 22.425], [9.141, 3.346, 22.136], [5.641, 4.819, 23.521], [7.388, 3.67, 23.951], [3.89, 7.486, 22.422], [0.378, 3.298, 18.655], [7.39, 8.918, 23.947], [3.84, 8.566, 18.789], [3.784, 4.685, 19.798], [0.392, 3.667, 23.951], [7.409, 4.727, 20.071], [5.642, 10.069, 23.524], [9.143, 8.597, 22.133], [0.388, 6.108, 23.901], [9.158, 0.652, 19.845], [3.895, 7.195, 20.322], [9.144, 6.069, 21.94], [2.201, 0.68, 19.803], [2.135, 6.074, 21.942], [3.892, 3.669, 23.95], [0.408, 4.699, 20.095], [0.476, 8.534, 18.596], [0.391, 7.48, 22.426], [5.803, 1.893, 18.245], [5.646, 5.864, 19.794], [10.079, 9.821, 17.348], [0.392, 8.917, 23.952], [7.39, 6.111, 23.892], [5.472, 9.621, 18.216], [2.141, 4.818, 23.524], [7.39, 2.232, 22.426], [0.386, 7.227, 20.282], [2.159, 7.316, 18.356], [0.392, 2.232, 22.425], [5.641, 3.352, 22.13], [7.644, 9.974, 19.32], [5.725, 4.512, 18.207], [0.451, 1.995, 20.284], [5.644, 0.826, 21.944], [9.141, 4.817, 23.524], [0.389, 0.857, 23.896], [9.204, 2.026, 18.376], [8.573, 5.666, 13.988], [8.034, 7.801, 14.533], [1.253, 1.932, 14.772], [1.825, 4.778, 17.99], [0.333, 9.971, 19.99], [7.319, 1.157, 16.036], [7.833, 5.764, 11.977], [7.648, 3.277, 16.551], [1.714, 7.922, 14.786], [7.284, 6.657, 16.358], [1.385, 10.231, 15.38], [4.973, 5.756, 16.051], [2.256, 9.785, 18.315], [1.83, 8.138, 12.691], [3.19, 2.555, 14.117], [9.991, 8.673, 14.925], [8.898, 4.992, 15.983], [5.073, 9.276, 12.791], [4.621, 4.573, 11.973], [4.075, 3.5, 16.451]]}, "structure_after_r2SCAN": {"cell_angstrom": [10.5, 10.5, 29.0], "elements": "O Si O O O O O O O O O O O Si Si Si O O Si Si O O O O Si Si O Si Si O Si O Si O O O O Si O Si Si O O O Si O O O O O Si O O O O O O O Si O Si O Si O O Si Si Si Si O O O O Hf O O O Hf O O O Hf O O Hf O O Hf Hf O O Hf O O O O Hf O O O O Hf Hf O Hf O Hf Hf O Hf O O O Hf O O Hf O O Hf O O O Hf Hf O Hf O O O O Hf Hf O O Hf O O O O O Hf O O O Gd Gd O O Gd Dy O Dy O O Dy O O O O Dy O Gd O", "tags": "10011000111011110011001000001110011011000111110101101001111000011100110012112122211122112221111112212122222121121222112122112111221221122111222111111111111111111111", "positions_angstrom": [[7.557, 9.639, 11.788], [8.002, 7.991, 5.934], [7.133, 3.147, 7.305], [7.912, 6.573, 9.445], [0.925, 3.64, 15.838], [8.863, 3.274, 5.397], [6.727, 7.056, 5.547], [1.797, 2.548, 8.384], [9.099, 7.676, 12.111], [6.824, 3.728, 11.786], [3.281, 8.546, 10.289], [3.029, 1.208, 6.47], [10.094, 10.216, 11.841], [6.036, 10.17, 11.678], [10.578, 10.11, 15.632], [2.685, 7.53, 11.417], [7.755, 9.486, 5.272], [6.931, 1.698, 5.048], [4.878, 2.905, 14.624], [5.017, 7.743, 13.199], [6.109, 5.636, 7.68], [7.339, 0.576, 7.408], [0.602, 4.35, 9.525], [2.779, 5.827, 8.285], [5.842, 5.8, 6.093], [6.678, 1.872, 8.175], [9.803, 2.257, 7.853], [6.895, 0.259, 5.849], [4.545, 8.976, 9.373], [1.813, 6.406, 10.659], [1.79, 5.062, 16.087], [10.271, 7.116, 8.065], [10.006, 3.238, 6.534], [0.688, 1.988, 12.785], [5.881, 1.666, 14.692], [5.298, 10.439, 5.852], [5.863, 5.602, 10.464], [7.199, 2.251, 11.33], [10.113, 4.796, 6.98], [2.876, 5.554, 6.686], [8.895, 7.682, 8.723], [7.157, 2.061, 9.701], [8.643, 1.901, 11.951], [5.476, 10.004, 10.19], [9.046, 9.087, 11.362], [9.74, 0.854, 15.054], [8.03, 8.326, 7.518], [3.154, 4.19, 10.413], [1.516, 6.285, 6.101], [4.043, 6.826, 12.173], [10.163, 1.346, 11.766], [4.183, 9.732, 8.017], [6.057, 1.258, 11.947], [0.881, 2.665, 5.885], [4.234, 6.1, 5.962], [9.213, 8.855, 9.77], [5.536, 4.362, 14.201], [4.437, 7.714, 14.704], [2.098, 5.128, 9.668], [3.01, 3.944, 6.492], [10.464, 6.344, 6.641], [6.355, 4.455, 5.277], [4.367, 0.51, 7.055], [0.659, 6.204, 15.856], [0.08, 1.766, 10.261], [6.253, 6.341, 9.12], [2.219, 2.569, 6.804], [7.271, 3.165, 5.692], [0.369, 2.762, 9.071], [5.476, 7.732, 8.984], [9.401, 7.14, 5.635], [5.075, 1.674, 7.958], [7.529, 7.2, 19.735], [9.436, 10.033, 23.103], [4.27, 1.914, 19.796], [9.446, 7.54, 18.061], [5.936, 8.569, 21.709], [9.368, 5.986, 19.406], [2.436, 0.792, 21.523], [2.437, 3.317, 21.711], [7.687, 0.826, 23.478], [7.453, 8.25, 17.589], [3.053, 5.637, 15.29], [7.69, 9.305, 15.95], [7.685, 7.451, 21.999], [4.184, 6.077, 23.47], [5.587, 7.104, 17.774], [4.304, 3.12, 18.095], [2.436, 10.034, 23.104], [4.187, 8.885, 23.53], [9.434, 0.786, 21.52], [6.045, 0.484, 19.378], [7.71, 1.881, 19.887], [6.455, 7.004, 13.138], [2.417, 2.12, 18.015], [9.472, 4.603, 17.905], [7.709, 3.294, 18.219], [4.186, 0.827, 23.474], [2.436, 8.567, 21.712], [4.222, 9.95, 19.835], [5.937, 6.043, 21.518], [2.4, 5.848, 19.416], [4.186, 2.202, 22.004], [9.436, 3.312, 21.714], [5.936, 4.786, 23.1], [7.683, 3.636, 23.529], [4.185, 7.453, 22.001], [0.657, 3.257, 18.262], [7.685, 8.885, 23.526], [4.13, 8.566, 18.412], [4.083, 4.668, 19.455], [0.687, 3.634, 23.529], [7.659, 4.727, 19.653], [5.937, 10.035, 23.103], [9.438, 8.564, 21.711], [0.683, 6.075, 23.479], [9.484, 0.599, 19.392], [4.168, 7.182, 19.918], [9.44, 6.036, 21.518], [2.476, 0.641, 19.431], [2.43, 6.041, 21.52], [4.187, 3.636, 23.529], [0.713, 4.68, 19.677], [0.772, 8.529, 18.301], [0.686, 7.447, 22.004], [6.076, 1.883, 17.898], [5.9, 5.825, 19.399], [10.318, 10.02, 17.269], [0.687, 8.883, 23.531], [7.686, 6.078, 23.47], [5.763, 9.601, 17.87], [2.436, 4.785, 23.102], [7.685, 2.199, 22.004], [0.703, 7.189, 19.89], [2.438, 7.291, 17.935], [0.686, 2.199, 22.003], [5.936, 3.319, 21.709], [7.912, 9.949, 18.988], [5.93, 4.485, 17.779], [0.708, 1.956, 19.874], [5.939, 0.793, 21.522], [9.436, 4.784, 23.103], [0.684, 0.824, 23.475], [9.458, 2.042, 17.993], [8.768, 5.642, 13.738], [8.377, 7.815, 14.328], [1.797, 1.908, 14.533], [2.217, 4.689, 17.651], [0.656, 9.92, 19.722], [7.596, 1.09, 15.773], [7.835, 5.77, 11.84], [7.897, 3.264, 16.214], [1.99, 7.848, 14.745], [7.616, 6.602, 16.147], [1.686, 10.278, 15.265], [5.36, 5.804, 15.795], [2.524, 9.748, 17.966], [1.932, 8.144, 12.678], [3.658, 2.747, 13.525], [10.345, 8.614, 15.01], [9.195, 4.903, 15.642], [5.124, 9.288, 12.689], [4.6, 4.405, 11.946], [4.16, 3.157, 16.093]]}, "notes_on_the_results": {"known_limit": "Where our DFT code holds a lanthanide's 4f shell in the core, it uses pslibrary's PAW files with an added f projector. That projector was set by agreement with VASP, so a repeat in VASP isn't wholly independent. "}, "run_times": ["melt and quench of 2 cells with the learned potential PET-MAD, 64 runs (164 atoms): 2,118 to 5,476 s each on 4 vCPUs (AMD EPYC, Intel Xeon).", "r²SCAN relaxation in VASP, 128 runs (164 atoms): 1,031 to 5,583 s each on 16 vCPUs (AMD EPYC, Intel Xeon).", "HSE06 single point in VASP, 4 runs (164 atoms): 1,487 to 2,239 s each on 16 vCPUs (AMD EPYC)."]}